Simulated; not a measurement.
{"formula": "Gd2VO4(PO4)", "space_group": "I-4m2", "property": "Mössbauer parameters", "of": {"nucleus": "155Gd"}, "method": {"name": "r²SCAN", "program": "dft", "known_error": "In our tests its isomer shifts missed 17 measured ones by 0.02 mm/s on average, of a range of 0.7."}, "notes": ["The parameters are for atoms at rest. Velocities are for the γ ray of 86.5 keV. The coupling is eQVzz, for the ground level's tabulated quadrupole moment Q of +1270 mb (Stone, IAEA, INDC(NDS)-0833, 2021). A site's number counts its element's sites in the structure's order.", "The isomer shift is against a source in SmPd₃, from the density at the nucleus by a straight line that is fitted to the measured shifts of 17 sites. Thirteen of those sites are in closely related silicides, and none is in an oxide. In our tests on three metals, Vzz was 0.4 to 1.6 times the measured one.", "Spin–orbit coupling is left out, which can move the gradients at and beside Gd. In our tests it moved some heavy elements' by next to nothing, and Bi's in Bi₂Se₃ by over half.", "The gradients are those of the magnetic state, whose order, uneven filling of the orbitals or slight distortion can give a site a gradient or an asymmetry that the structure's symmetry forbids.", "The remaining notes are on the crystal's structure and ground state.", "In a wide-gap oxide of Ti, V, Nb, Ta, Mo or W, the gap in r²SCAN is typically 0 to 15% below the measured edge of absorption, by our tests.", "r²SCAN can choose the wrong magnetic order, or give one to a crystal that really has none."], "caution": "The crystal's structure or ground state is in some doubt; see the notes after the results.", "values": {"sites": {"Gd1": {"isomer_shift_mm_per_s": 0.64, "quadrupole_coupling_mm_per_s": -2.81, "Vzz_1e21_V_per_m2": -6.39, "asymmetry": 0, "Vzz_axis": "along c"}, "Gd2": {"isomer_shift_mm_per_s": 0.56, "quadrupole_coupling_mm_per_s": 1.8, "Vzz_1e21_V_per_m2": 4.08, "asymmetry": 0, "Vzz_axis": "along c"}}, "mean_isomer_shift_mm_per_s": 0.6}, "structure": {"cell": {"a": 7.114, "c": 6.219}, "sites": [["Gd", "2a", 0, 0, 0], ["Gd", "2c", 0, 0.5, 0.25], ["V", "2b", 0, 0, 0.5], ["P", "2d", 0, 0.5, 0.75], ["O", "8i", 0.183, 0, 0.6762], ["O", "8i", 0.329, 0, 0.096]], "relaxed_in": "r²SCAN", "starting_structure": "a calculated one, made by putting other elements into a structure from the Materials Project or the Crystallography Open Database and relaxing it with the learned potential PET-OMat"}, "ground_state": {"method": "r²SCAN", "program": "dft", "energy_above_hull_meV_per_atom": 6, "magnetic_order": "ferrimagnetic", "kind_of_order_is_decided_in_this_method": false}, "notes_on_the_results": {"notes": ["No hyperfine field is given, since in our tests at Eu and Gd its contact part was 3 to 8 times the whole measured field.", "The remaining notes are on the crystal's structure and ground state.", "The magnetic order is undecided, since the lowest states are too close to rank with confidence. Its opposed Gd moments are equal, as in an antiferromagnet, and it counts as ferrimagnetic only because no symmetry relates their sites."]}, "run_times": {"this_property": ["r²SCAN single point with electric field gradients (12 atoms, 256 k-points, spin-polarised): 80 s on 4 vCPUs (Intel Xeon)."]}}